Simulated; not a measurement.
{"formula": "ScTiP", "space_group": "P4/nmm", "property": "magnetic moments under pressure", "method": {"name": "r²SCAN, from cells of slightly less and more volume with the shape and atoms relaxed, at 0 K", "program": "dft", "known_error": "In our tests of r²SCAN on three strongly magnetic metals, the net moment's fall with pressure was within 12% of the measured one in two of them, but three times too small in YFe₂, and in 29 crystals whose d ln m/d ln V was 1 or more, another meta-GGA found no magnetic order in half, and typically differed by a factor of two in the rest."}, "caution": "The crystal's structure or ground state is in some doubt; see the notes after the results.", "structure": {"origin_choice": 2, "cell": {"a": 3.748, "c": 7.101}, "sites": [["Sc", "2c", 0.25, 0.25, 0.3568], ["Ti", "2a", 0.75, 0.25, 0], ["P", "2c", 0.25, 0.25, 0.7441]], "relaxed_in": "r²SCAN", "starting_structure": "a calculated one from the Alexandria database"}, "values": {"log_moment_slope_with_log_volume": 1.81, "hydrostatic_bulk_modulus_GPa": 126}, "ground_state": {"method": "r²SCAN", "program": "dft", "energy_above_hull_meV_per_atom": 0, "magnetic_order": "ferromagnetic", "kind_of_order_is_decided_in_this_method": false}, "notes_on_the_results": {"notes": ["With 2% less and more volume (steps of 0.02 in ln V), and the shape and atoms relaxed, in the same magnetic order, the pressure changes by +2.62 and −2.41 GPa, which is a bulk modulus of 126 GPa. Each 1% of volume changes a by 0.35% and c by 0.31%.", "The integral of the spin density's size, which is 0.17 μB per atom, changes by −3.70% when squeezed and by +3.56% when stretched, so d ln m/d ln V is 1.81. The net moment changes by −0.016 and +0.015 μB per formula unit.", "The remaining notes are on the crystal's structure and ground state.", "The magnetic order is undecided, since the lowest states are too close to rank with confidence. DFT often gives a metal weak moments that the real one lacks, so this one's may not be real."]}, "run_times": {"this_property": ["r²SCAN relaxation in a fixed cell, 5 runs (6 atoms, 968 k-points, spin-polarised): from 10 s (1 step) to 17 s (4 steps) on 16 vCPUs (AMD EPYC), summing to 65 s."]}}